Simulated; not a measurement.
{"formula": "Ru7IrO16", "space_group": "Immm", "property": "surface energy and work function", "of": {"face": "(0 1 1)", "terminations": ["half a plane of Ru, with O at 0.32 Å and IrO2 at 0.71 Å beneath it as cut", "half a plane of Ru, with O at 0.30 Å, RuO2 at 0.71 Å, O at 1.10 Å, Ru at 1.42 Å, O at 1.72 Å, RuO2 at 2.12 Å, O at 2.52 Å, Ru at 2.83 Å, O at 3.14 Å and RuO2 at 3.53 Å beneath it as cut"]}, "method": {"name": "r²SCAN on a slab", "program": "dft", "known_error": "In our r²SCAN tests on four faces of Fe and Ni, work functions were 0.25 to 1.0 eV too low, and Fe's mean surface energy matched measurement; other magnets' are untested."}, "notes": ["Those differ slightly, which adds to the error of any difference between the runs, and can by itself fail a check.", "The slab was started in the crystal's magnetic order, and no other was tried at the face.", "The surface stress is rough: in our test on one face of a metal, it went from 0.8 to 1.9 N/m with the mesh and the thickness.", "The moments are sizes, for each element's outermost atoms, however deep those lie. Each is within a sphere whose radius is about 0.4 of its atom's shortest bond, so a change in that bond at the face changes the value by that alone.", "The cut leaves half of one plane on each side, and a face that ends in a whole plane can have very different values.", "The cut breaks 13.5 Ru–O (1.93 to 1.99 Å) and 2.2 Ir–O (1.99 Å) bonds per nm², for the two new faces together.", "The slab's two sides differ, so its energy and stress are their means, and any pair of numbers is in the order of the terminations.", "The slab is bare and stoichiometric. A learned potential (PET-OMat) chose its cut and starting positions, from which r²SCAN relaxed it, with its middle held. A reconstruction may have been missed, and no other thickness was tried.", "The values leave out spin–orbit coupling.", "The remaining notes are on the crystal's structure and ground state.", "Without a U, r²SCAN can turn an insulating oxide or halide with moments into a metal.", "The magnetic orders were compared without spin–orbit coupling, which is strong on Ru, and can change which is lowest.", "r²SCAN can give a metal moments that are too large, or that the real one lacks, and can choose the wrong order."], "values": {"mean_surface_energy_J_per_m2": 1.95, "work_function_eV": [5.19, 4.98], "mean_tensile_surface_stress_averaged_over_directions_N_per_m": -0.4, "outer_atoms_move_out_from_slab_middle_A": [{"Ru": -0.23}, {"Ru": -0.22}], "moment_within_spheres_of_topmost_atoms_μB": [{"Ru": 0.48}, {"Ru": 0.47}], "their_moment_within_spheres_in_the_crystal_μB": [{"Ru": 0.67}, {"Ru": 0.67}]}, "structure": {"cell": {"a": 6.351, "b": 6.353, "c": 12.48}, "sites": [["Ru", "2a", 0, 0, 0], ["Ru", "4i", 0, 0, 0.2495], ["Ru", "4j", 0.5, 0, 0.1246], ["Ru", "4j", 0.5, 0, 0.3746], ["Ir", "2c", 0.5, 0.5, 0], ["O", "4e", 0.3042, 0, 0], ["O", "4f", 0.1944, 0.5, 0], ["O", "8l", 0, 0.1956, 0.1251], ["O", "8l", 0, 0.1943, 0.3746], ["O", "8m", 0.3055, 0, 0.2497]], "relaxed_in": "r²SCAN", "starting_structure": "an ordered model of a disordered alloy, made by putting other elements into a structure from the Materials Project or the Crystallography Open Database and relaxing it with the learned potential PET-OMat", "slab": {"atoms": 96, "thickness_A": 11.3, "surface_cell": {"a": 7.69, "b": 11.82, "gamma": 78.1}}}, "ground_state": {"method": "r²SCAN", "program": "dft", "energy_above_hull_meV_per_atom": 0, "magnetic_order": "ferrimagnetic"}, "notes_on_the_results": {"notes": ["Another cut of this face gives 1.92 J/m², as the mean of its two sides.", "Another cut of this face gives 1.93 J/m², as the mean of its two sides.", "Another cut of this face gives 1.96 J/m²."]}, "run_times": {"this_property": ["The learned potential PET-OMat, first guess at the structure, which DFT may not use (24 atoms): 9 s on 4 vCPUs (AMD EPYC).", "The learned potential PET-OMat, screening and relaxations of candidate slabs, 3 runs (at most 96 atoms): from 78 s (1 face) to 5.6 min (12 faces) on 16 vCPUs (AMD EPYC), summing to 10 min.", "r²SCAN relaxation in a fixed cell, 4 runs (spin-polarised, cell with vacuum): from 1.7 min (48 atoms, 36 k-points, 5 steps) to 3.5 min (96 atoms, 18 k-points, 6 steps) on 16 vCPUs (AMD EPYC), summing to 10 min.", "r²SCAN single point, 2 runs (spin-polarised, cell with vacuum): 8.9 min (48 atoms, 81 k-points) and 20 min (96 atoms, 45 k-points) on 16 vCPUs (AMD EPYC).", "r²SCAN single point (96 atoms, 40 k-points, spin-polarised, cell with vacuum): 16 min on 32 vCPUs (AMD EPYC).", "r²SCAN single point, 6 runs (spin-polarised): from 1.7 min (24 atoms, 972 k-points) to 7.3 min (48 atoms, 480 k-points) on 16 vCPUs, summing to 20 min.", "r²SCAN single point, 2 runs (96 atoms, 40 k-points, spin-polarised, cell with vacuum): 6.8 to 13 min each on 32 vCPUs.", "r²SCAN relaxation in a fixed cell, 3 runs (96 atoms, 20 k-points, spin-polarised, cell with vacuum): from 76 min (6 steps) to 86 min (8 steps) on 16 vCPUs (AMD EPYC), summing to 4.1 h.", "Together these used 103 vCPU-hours.", "These runs were for 7 cuts of its faces together."]}}